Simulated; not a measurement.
{"material": "amorphous Ga₂₂S₃₀Se₂₇Te₂₁", "family": "infrared chalcogenide glasses", "design": {"base": "Se", "second": "Ga", "second_percent": 22, "third": "S", "third_percent": 30, "fourth": "Te", "fourth_percent": 21}, "nominal_atomic_percent": {"Ga": 22.0, "S": 30.0, "Se": 27.0, "Te": 21.0}, "method": "One cell of this glass, which learned potentials quenched from the melt and DFT then relaxed. One cell's values scatter about the glass's. The melts were cooled under a load, which was chosen to bring six trial glasses near their measured densities. So fast a quench leaves more disorder than a real glass has, and the composition may really crystallise or unmix. VASP then calculated the cells in r²SCAN+rVV10 at one k-point, without spin. A cell counts as relaxed if no force is over 0.15 eV/Å. A learned potential proposes how the ions follow a strain or a field, and directions in which it slides are pinned. That can leave one cell's modulus a fifth too high. The moduli are Voigt's averages, an upper bound. Neighbours are counted within 0.4 Å of the sum of their covalent radii but not across four-membered rings, and their means are over the atoms. The mean bond length averages each kind of bond's median. The formation energy is from the elements' crystals and molecules, whose runs had their own cutoff and k-meshes, with no correction. The electrons' responses are plain r²SCAN's. The spectrum is of independent electrons on a finer mesh, with the empty bands raised by HSE06's shift. Tauc's line is fitted where α is 100,000 to 400,000 per cm. The index is at 1550 nm, from that spectrum alone. The index leaves out the defects' absorption, below the Tauc gap or under 0.25 eV in r²SCAN. A nearly gapless cell's index can be a fifth from the others'.", "check_against_measurements": {"summary": "Against measurements on chalcogenide films and glasses, this method's mean error, and its root-mean-square error in a change, were: density 3% low and 4% (32 cases, and 1 with no value); Young's modulus 14% low and 20% (32 cases); index 7% high and 11% (18 cases); dielectric constant κ 4% high and 24% (8 cases, and 2 with no value); Tauc gap 22% low and 29% (27 cases). Over amorphous materials of all sorts, they were 1% high and 2% for 50 bond lengths, and 1% high and 13% for 53 coordination numbers. Between like materials the Tauc gap did no better than predicting no change. There were too few cases to judge dielectric constant κ. No formation energy or thermal conductivity was compared.", "properties": {"density": {"bar": "met", "least_change_taken_as_resolved": "10%"}, "Young's modulus": {"bar": "missed, with an error in a change of 20%, against a bar of 13% and 44% for predicting no change", "least_change_taken_as_resolved": "22%"}, "refractive index": {"bar": "missed, with an error in a change of 11%, against a bar of 3.5% and 22% for predicting no change", "least_change_taken_as_resolved": "13%"}, "mean bond length": {"bar": "missed, with an error in a change of 2.7% among films, against a bar of 2% and 22% for predicting no change", "least_change_taken_as_resolved": "4%"}, "mean coordination number": {"bar": "missed, with an error in a change of 13% (15% among films), against a bar of 10% and 69% for predicting no change", "least_change_taken_as_resolved": "17%"}}, "failed": {"Tauc gap, between like materials": "an error in a change of 29%, against a bar of 9% and 24% for predicting no change"}}, "atoms_in_the_cell": {"Ga": 22, "S": 30, "Se": 27, "Te": 21}, "density_g_per_cm3": 4.39, "youngs_modulus_gpa": 26.501, "mean_coordination": 2.7, "mean_bond_length_angstrom": 2.426, "formation_energy_ev_per_atom": -0.31, "bulk_modulus_gpa": 18.499, "shear_modulus_gpa": 10.506, "failures": [], "structure_from_the_learned_potential": {"cubic_cell_side_angstrom": 13.967, "positions_angstrom": {"Ga": [[6.982, 0.814, 11.794], [11.988, 1.568, 3.562], [8.455, 0.79, 8.384], [13.049, 1.758, 13.912], [9.002, 6.335, 10.301], [1.178, 0.004, 2.46], [5.495, 4.212, 11.451], [7.348, 12.369, 0.602], [6.456, 12.797, 6.003], [4.192, 8.992, 10.464], [2.915, 12.942, 5.937], [8.162, 4.425, 7.579], [3.63, 11.731, 1.574], [11.17, 2.278, 6.906], [10.476, 3.227, 10.231], [2.458, 6.11, 11.235], [9.358, 1.292, 0.804], [11.612, 12.693, 1.873], [5.267, 5.996, 8.829], [4.511, 11.919, 12.171], [0.666, 11.355, 3.809], [5.962, 12.086, 9.583]], "S": [[9.472, 3.602, 5.842], [2.608, 10.398, 3.164], [8.389, 2.924, 9.304], [6.9, 0.977, 6.745], [9.186, 6.4, 8.054], [0.709, 0.565, 12.77], [11.036, 1.235, 11.158], [6.697, 6.007, 10.645], [0.969, 13.434, 4.711], [5.825, 13.47, 13.297], [5.104, 4.906, 13.581], [8.833, 8.545, 2.908], [11.33, 0.219, 0.113], [3.098, 10.909, 13.526], [3.658, 4.702, 9.926], [11.959, 3.727, 8.554], [10.262, 4.998, 11.554], [8.024, 0.007, 2.047], [8.18, 12.028, 4.612], [5.971, 10.316, 11.155], [4.71, 13.253, 4.686], [11.738, 10.436, 9.446], [7.876, 13.372, 10.164], [2.477, 0.281, 7.763], [10.425, 0.248, 7.481], [6.408, 11.2, 7.584], [12.855, 2.373, 5.47], [11.377, 13.442, 3.928], [4.043, 12.994, 10.259], [3.74, 7.606, 12.228]], "Se": [[13.912, 11.994, 1.537], [8.784, 7.448, 1.005], [8.456, 2.344, 12.855], [0.681, 7.519, 8.194], [5.159, 9.06, 4.743], [2.55, 10.683, 6.783], [10.114, 2.868, 2.558], [8.336, 6.87, 4.363], [2.801, 2.679, 4.866], [3.775, 5.88, 2.976], [4.478, 8.126, 8.253], [9.302, 8.405, 11.5], [0.31, 6.248, 10.189], [1.943, 9.903, 10.67], [2.094, 1.978, 11.863], [13.562, 10.05, 5.499], [12.264, 5.646, 6.027], [10.94, 6.661, 0.614], [10.279, 10.782, 1.22], [13.956, 2.099, 2.181], [5.267, 2.021, 10.707], [9.123, 11.515, 13.276], [5.97, 11.114, 2.172], [13.934, 5.658, 2.518], [5.939, 4.782, 6.866], [0.66, 8.195, 13.658], [3.326, 0.136, 1.593]], "Te": [[1.154, 4.473, 5.706], [11.695, 6.209, 3.521], [12.159, 7.577, 7.699], [1.694, 4.299, 13.285], [11.381, 9.579, 4.281], [1.084, 11.294, 8.76], [12.192, 8.591, 12.859], [5.359, 8.525, 2.289], [8.404, 1.824, 4.484], [5.175, 2.883, 0.996], [0.951, 8.08, 2.218], [7.211, 8.249, 6.151], [9.326, 10.066, 9.636], [3.664, 2.253, 7.192], [12.929, 4.208, 12.914], [12.512, 11.217, 11.598], [12.907, 0.473, 9.854], [9.469, 10.706, 6.07], [5.807, 4.136, 3.285], [2.932, 6.608, 5.282], [0.24, 2.858, 9.632]]}}, "structure_relaxed_by_dft": {"cubic_cell_side_angstrom": 14.034, "positions_angstrom": {"Ga": [[6.947, 0.828, 12.013], [12.051, 1.489, 3.614], [8.564, 0.82, 8.666], [12.998, 1.653, 13.921], [9.01, 6.469, 10.404], [1.098, 13.921, 2.51], [5.534, 4.27, 11.532], [7.324, 12.447, 0.728], [6.5, 12.963, 6.22], [4.005, 9.101, 10.526], [2.792, 13.061, 5.973], [8.254, 4.466, 7.686], [3.62, 11.767, 1.688], [11.269, 2.303, 6.941], [10.407, 3.403, 10.407], [2.524, 5.979, 11.242], [9.413, 1.256, 0.866], [11.662, 12.636, 1.9], [5.308, 6.108, 8.877], [4.402, 12.019, 12.319], [0.677, 11.281, 3.842], [5.833, 12.245, 9.728]], "S": [[9.578, 3.596, 5.956], [2.734, 10.507, 3.388], [8.35, 2.991, 9.46], [7.101, 1.017, 6.927], [9.39, 6.368, 8.182], [0.398, 0.551, 12.294], [10.911, 1.415, 11.387], [6.704, 6.086, 10.709], [0.837, 13.408, 4.782], [5.778, 13.53, 13.477], [5.034, 4.945, 13.653], [8.987, 8.451, 2.971], [11.327, 0.084, 0.12], [3.039, 10.956, 13.711], [3.745, 4.67, 9.858], [11.905, 3.836, 8.659], [10.256, 5.168, 11.724], [8.063, 0.043, 2.144], [8.058, 12.145, 4.713], [5.805, 10.433, 11.251], [4.742, 13.654, 4.853], [11.565, 10.427, 9.284], [7.831, 13.446, 10.36], [2.797, 0.754, 7.526], [10.676, 0.327, 7.897], [6.18, 11.34, 7.706], [12.946, 2.362, 5.492], [11.422, 13.417, 3.959], [3.9, 13.163, 10.426], [3.63, 7.621, 12.237]], "Se": [[13.979, 11.938, 1.572], [8.914, 7.294, 1.062], [8.494, 2.354, 13.009], [0.839, 7.463, 8.177], [5.352, 9.19, 4.913], [2.648, 10.856, 6.876], [10.225, 2.853, 2.611], [8.4, 6.831, 4.467], [2.444, 2.688, 4.159], [4.104, 5.897, 3.1], [4.409, 8.217, 8.337], [9.069, 8.624, 11.485], [0.364, 6.095, 10.077], [1.797, 10.167, 10.738], [2.229, 1.817, 11.892], [13.714, 9.809, 5.42], [12.497, 5.605, 6.017], [11.111, 6.809, 0.573], [10.339, 10.718, 1.257], [13.978, 1.973, 2.089], [5.247, 2.048, 10.904], [9.044, 11.508, 13.478], [5.952, 11.23, 2.303], [0.386, 5.949, 2.599], [6.126, 5.028, 6.869], [0.466, 8.085, 13.257], [3.262, 0.116, 1.71]], "Te": [[1.933, 4.272, 6.104], [12.058, 6.316, 3.532], [12.37, 7.521, 7.637], [1.767, 4.138, 13.271], [11.592, 9.165, 4.228], [0.941, 11.333, 8.677], [12.043, 8.545, 12.59], [5.458, 8.586, 2.475], [8.579, 1.816, 4.525], [5.031, 2.923, 1.005], [1.073, 8.236, 1.705], [7.49, 8.367, 6.283], [9.144, 10.098, 9.428], [4.095, 2.051, 6.019], [13.041, 4.131, 13.047], [12.186, 11.261, 11.433], [12.788, 0.516, 10.152], [9.358, 10.738, 6.044], [6.048, 4.033, 3.277], [3.341, 6.648, 5.405], [0.08, 3.222, 9.5]]}}, "run_times": ["melt and quench on a learned NEP in LAMMPS, and an anneal on PET-MAD-S 1.6, 6 runs (100 atoms): 1,586 to 1,772 s each on 4 vCPUs (AMD EPYC).", "r²SCAN+rVV10 relaxation in VASP, 6 runs (100 atoms): 525 to 2,807 s each on 16 vCPUs (AMD EPYC, Intel Xeon).", "r²SCAN response to a field in VASP, with no result, 3 runs: 68 to 123 s each on 16 vCPUs (AMD EPYC, Intel Xeon).", "r²SCAN+rVV10 elastic constants in VASP, 6 runs (100 atoms): 907 to 1,423 s each on 16 vCPUs (AMD EPYC, Intel Xeon).", "HSE06 levels in VASP, 4 runs (100 atoms): 165 to 248 s each on 16 vCPUs (AMD EPYC, Intel Xeon).", "r²SCAN optical spectrum in VASP, 4 runs (100 atoms): 502 to 775 s each on 16 vCPUs (AMD EPYC, Intel Xeon).", "r²SCAN response to a field in VASP (100 atoms): 4,128 s on 16 vCPUs (AMD EPYC).", "r²SCAN+rVV10 force constants in VASP (100 atoms): 656 s on 16 vCPUs (AMD EPYC)."]}